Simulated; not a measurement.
{"material": "amorphous Si₇₉Al₁₁B₁₀ oxide", "nominal_atomic_percent": {"Al": 3.8, "B": 3.45, "O": 65.46, "Si": 27.29}, "how_its_cells_were_made": "The learned potential PET-MAD-S 1.6 cooled 6 melts of about 100 atoms (starting temperature 4300 to 4500 K) at 120 K/ps, with its pressure corrected to DFT's, to 45% of their starting temperature, and then to 300 K in a few ps. VASP, in r²SCAN+rVV10 without spin, then relaxed each glass's atoms and volume at 0 K. Springs kept the hot anions from pairing. So fast a quench leaves more disorder than a real glass has, and the composition may really crystallise or unmix.", "cell": "Number 4 of 6. One cell's values scatter about the glass's.", "atoms_in_the_cell": {"Al": 5, "B": 3, "O": 66, "Si": 27}, "structure": {"method": "A learned potential's quench, last relaxed in r²SCAN+rVV10 by our DFT code.", "cubic_cell_side_angstrom": 11.308, "positions_angstrom": {"Al": [[3.14, 3.03, 3.14], [9.64, 10.24, 2.78], [10.14, 6.56, 7.14], [4.94, 7.31, 0.89], [4.56, 9.24, 3.44]], "B": [[1.57, 4.01, 0.54], [5.23, 0.47, 9.73], [3.82, 4.66, 1.07]], "O": [[11.14, 10.7, 10.12], [3.72, 1.7, 2.18], [5.33, 1.55, 10.54], [2.3, 9.58, 9.72], [7.27, 7.95, 4.5], [1.62, 5.05, 5.65], [9.79, 11.24, 4.15], [8.02, 9.71, 2.56], [7.84, 3.52, 7.79], [2.51, 4.04, 1.61], [0.25, 3.62, 0.54], [3.38, 6.7, 6.72], [2.56, 9.08, 6.35], [6.64, 3.75, 10.05], [6.02, 10.65, 9.92], [6.97, 2.49, 1.03], [8.18, 11.09, 8.56], [10.93, 3.98, 4.35], [1.69, 0.61, 8.73], [4.22, 4.11, 3.98], [8.0, 4.85, 1.06], [1.86, 5.24, 8.28], [7.43, 1.19, 6.54], [4.36, 0.52, 8.67], [3.32, 11.08, 0.31], [3.85, 7.98, 4.37], [8.98, 6.97, 11.09], [2.99, 2.86, 8.74], [0.72, 7.22, 6.83], [8.76, 5.46, 4.11], [6.08, 3.22, 5.72], [2.97, 1.36, 6.57], [0.87, 0.32, 5.41], [8.53, 10.7, 10.96], [1.48, 9.26, 0.81], [5.32, 8.5, 6.48], [9.87, 0.04, 6.68], [11.17, 9.31, 5.52], [11.14, 9.32, 2.85], [5.83, 10.0, 4.37], [2.18, 4.44, 10.7], [9.33, 3.96, 10.02], [10.6, 4.93, 6.83], [0.51, 9.65, 7.91], [9.02, 3.16, 2.72], [3.56, 10.39, 2.77], [2.04, 2.37, 4.25], [3.95, 8.46, 0.13], [3.98, 5.94, 1.34], [8.0, 7.14, 2.22], [10.07, 1.66, 10.86], [6.31, 5.68, 5.07], [6.4, 6.78, 0.18], [0.4, 3.2, 9.3], [8.68, 3.14, 5.36], [8.61, 6.81, 6.31], [9.94, 7.34, 8.65], [4.69, 3.79, 0.52], [7.66, 9.86, 6.33], [6.61, 3.95, 3.17], [5.65, 8.31, 2.32], [0.7, 2.71, 6.45], [7.71, 8.61, 9.47], [10.44, 10.94, 1.25], [7.82, 5.88, 9.03], [1.44, 0.25, 2.07]], "Si": [[0.97, 8.87, 6.6], [8.61, 7.24, 9.53], [8.3, 11.22, 6.98], [9.34, 3.92, 4.12], [1.68, 1.69, 5.63], [7.49, 2.79, 6.38], [10.0, 0.06, 11.03], [7.83, 6.42, 0.78], [7.93, 4.27, 9.22], [6.47, 9.16, 5.55], [5.72, 4.23, 4.49], [1.09, 10.48, 9.14], [0.63, 10.19, 1.79], [10.64, 3.13, 10.52], [5.89, 2.9, 11.19], [0.26, 4.14, 5.82], [7.22, 8.39, 2.82], [3.04, 1.33, 8.18], [1.85, 3.91, 9.19], [3.08, 0.29, 1.86], [7.78, 6.35, 5.04], [10.74, 10.91, 5.39], [1.94, 6.02, 6.88], [3.8, 8.07, 5.96], [7.64, 3.6, 1.99], [7.56, 10.2, 9.74], [2.84, 9.56, 11.24]]}}, "density": {"method": "The volume that VASP's r²SCAN+rVV10 gave after the learned potential's quench.", "known_error": "It was 4% from the measured density (root mean square) in 45 oxide glasses and dense films.", "g_per_cm3": 2.28}, "thermal_conductivity": {"method": "Calculated by the harmonic theory of Allen and Feldman, in r²SCAN+rVV10 without spin, by our plane-wave PAW DFT code. That relaxed the cell's atoms again at its volume, to 0.003 eV/Å, and found its force constants by perturbation theory, at 500 eV and Γ. They were interpolated to 4×4×4 wavevectors, with the long-ranged forces of the Born charges. A mode's diffusivity sums its couplings to the others by the heat flux, and we gave that sum's delta function a Gaussian's standard deviation of 1.5 meV, which is four spacings of the lower half of the modes. The modes have Bose–Einstein statistics, and the structure is frozen at every temperature. Anharmonicity, the long free paths of sound waves, any electrons' heat and a film's interfaces are left out.", "known_error": "It usually reads low, and it failed its check on films. For about 55 bulk oxide glasses at room temperature, it gave a median 0.8 of the measured value, and 0.65 to 1.1 for eight in ten. About a quarter of those were measured as diffusivities, which we multiplied by our own heat capacities. For 19 oxide and nitride films the median was 0.8 too, but that range was 0.5 to 1.6, and it predicted the changes between one laboratory's films no better than assuming none. In–Zn and In–Ga–Zn oxides read 0.45 to 0.75, and no oxide of Hf or Zr could be checked. Other temperatures are nearly unchecked, and the cold values can be much lower still, as Si₃N₄'s was at 100 K.", "at_300_k_w_per_m_k": 0.922, "along_x_y_and_z_at_300_k_w_per_m_k": [0.913, 0.955, 0.899], "by_temperature_w_per_m_k": {"100 K": 0.457, "150 K": 0.636, "200 K": 0.761, "250 K": 0.853, "300 K": 0.922, "400 K": 1.02, "500 K": 1.08, "600 K": 1.12}}, "dielectric_response": {"method": "Perturbation theory in r²SCAN+rVV10 by our DFT code, on a shifted 2×2×2 mesh, with the ions' part from the harmonic modes at Γ. One soft mode can dominate that part in a cell.", "known_error": "These weren't themselves checked against measurements. In 356 oxide cells both constants were a median 2% above those of a method in VASP, whose static constant erred by about 25% against measured oxides. That one was 1.6 to 1.8 times too high for five of nine films with much La or Zr, and only 0.4 to 0.6 of the four highest measured constants, those of Nb₂O₅, SrTa₂O₆, LaLuO₃ and a bismuth borate.", "electronic_dielectric_constant": 2.21, "static_dielectric_constant": 4.1, "mean_born_charges_e": {"Al": 2.66, "B": 2.32, "O": -1.61, "Si": 3.17}}, "run_times": ["r²SCAN+rVV10 relaxation, perturbation theory with a field and Allen–Feldman sums in our DFT code (101 atoms): 416 s on 16 vCPUs (AMD EPYC)."]}